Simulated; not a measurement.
{"formula": "ScRhZn11", "space_group": "C2/m", "property": "orbital make-up of the electronic states", "method": {"name": "r²SCAN, with Löwdin's projections of the states", "program": "our DFT code", "known_error": "In our tests on 61 crystals, our DFT code and VASP agreed within 0.05 eV on a centre and 1 point on a share nine times in ten, but another choice of orbitals often changes a share by 10 to 60% of itself, and typically moves a centre by 0.1 eV, or by 0.3 for an early metal's d and 0.7 for a metal's p."}, "notes": ["Our DFT code projects the states on free atoms' orbitals, made orthogonal by Löwdin's method, and our own script averages over energy, so counts and shares are approximate.", "A shell's centre is the mean energy of the middle 80% of its filled states, over all its element's atoms, and its marks are the means around their 10% and 90% points. Its count includes its share of the bonds, so a formally empty shell has one too.", "In our tests against measurement (in arXiv:1505.05245 and arXiv:2007.11150), r²SCAN put the d states of Zn and Cd 1.6 to 3.2 eV too high.", "Energies are from the Fermi level, and states are counted down to −12 eV, or −17 for Sc 3d and Zn 3d. A shell may have gaps between its marks, so its centre is a mean and needn't be a level. Weight in a distant band can pull a mark far out, and the centre too.", "Densities of states are of both spins, and are converged to about 5%, except beside narrow peaks and in dips. Those at the Fermi level are averaged over about 0.1 eV, so beside a steep edge they take in its tail.", "The d shell of Sc is wide enough to take in part of the neighbours' states, so its weight in the filled states and at the Fermi level can be too high."], "caution": "Some of these results are doubtful; see the notes after them.", "structure": {"cell": {"a": 5.055, "b": 12.381, "c": 6.588, "beta": 111.48}, "sites": [["Sc", "2a", 0, 0, 0], ["Rh", "2c", 0, 0, 0.5], ["Zn", "2d", 0, 0.5, 0.5], ["Zn", "4e", 0.25, 0.25, 0], ["Zn", "8j", 0.1063, 0.3932, 0.2121], ["Zn", "8j", 0.1596, 0.1733, 0.3519]], "relaxed_in": "r²SCAN", "starting_structure": "a calculated one from the Alexandria database"}, "values": {"filled_shells": {"Sc 3d": {"electrons_per_atom": 2.2, "centre_eV": -1.61, "lower_mark_eV": -5.7, "upper_mark_eV": -0.2}, "Rh 4d": {"electrons_per_atom": 8.8, "centre_eV": -2.62, "lower_mark_eV": -5.1, "upper_mark_eV": -1.1}, "Zn 3d": {"electrons_per_atom": 10.0, "centre_eV": -7.68, "lower_mark_eV": -8.4, "upper_mark_eV": -7.1}}, "states_at_the_fermi_level_per_eV_per_atom": 0.34, "mean_states_per_eV_per_atom_in_ranges_from_the_fermi_level": {"−1.5 to 0 eV": 0.4, "−0.3 to 0 eV": 0.41, "0 to 0.3 eV": 0.32, "0 to 1.5 eV": 0.3}, "shares_at_the_fermi_level_percent": {"Sc 3d": 27, "Rh 4d": 12, "Zn 3d": 2, "the rest": 59}, "states_at_the_fermi_level_per_eV_per_atom_of_its_element": {"Sc 3d": 1.18, "Rh 4d": 0.51, "Zn 3d": 0.008}}, "ground_state": {"method": "r²SCAN", "program": "our DFT code", "energy_above_hull_meV_per_atom": 43, "magnetic_order": "none"}, "notes_on_the_results": {"notes": ["Within 1.5 eV of the Fermi level the density of states, per eV and atom and averaged over about 0.1 eV, is highest (0.48) at −1.10 eV. Within 1.5 eV of the Fermi level it is lowest (0.25) at +0.70 eV.", "The rest of the states lies in shells that aren't named, such as most elements' outer s, or in no orbital, as between the atoms. At the Fermi level it is so large that the named shells are a poor description. Most metals' empty p shells aren't projected on, so their neighbours' counts and shares take in part of that weight."]}, "run_times": {"this_property": ["Our DFT code, r²SCAN single point with density of states (13 atoms, 384 k-points, 2,475-point k-mesh for the density of states): 50 s on 16 vCPUs (AMD EPYC)."]}}